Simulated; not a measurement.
{"formula": "CuMgScSe3", "space_group": "Cmcm", "property": "lattice thermal conductivity", "of": {"temperature_K": 300}, "method": {"name": "the phonons' Boltzmann equation with three-phonon, four-phonon and isotope scattering, and wave-like tunnelling between branches, on forces from r²SCAN", "program": "The DFT code, phono3py 4.13 and FourPhonon 1.3, with our own scripts for the force constants", "known_error": "In our tests near 300 K, some in PBEsol, crystals that were too anharmonic for this method or had imaginary modes came out at 0.3 to 4 times the measured value."}, "notes": ["The crystal is taken as perfectly ordered, and any mixing of its elements on one kind of site, as in a solid solution, would usually lower the conductivity, and greatly if their masses differ widely.", "An element's sites are numbered in the order in which the structure lists them.", "Wavevectors q are in the reciprocal axes of the conventional cell. After ≡ comes the shortest equivalent one.", "The remaining notes are on the crystal's structure and ground state.", "r²SCAN puts Cu's and Ag's filled d levels too high, so such a compound's gap is typically 0.6 to 1.1 eV too narrow, and can close."], "caution": "Some of these results are doubtful; see the notes after them.", "values": {"conductivity_W_per_m_K": null}, "structure": {"cell": {"a": 3.745, "b": 12.621, "c": 10.273}, "sites": [["Cu", "4c", 0, 0.48, 0.25], ["Mg", "4c", 0, 0.7694, 0.25], ["Sc", "4a", 0, 0, 0], ["Se", "4c", 0, 0.103, 0.25], ["Se", "8f", 0, 0.3584, 0.0719]], "relaxed_in": "r²SCAN", "starting_structure": "a calculated one from the Open Quantum Materials Database"}, "ground_state": {"method": "r²SCAN", "program": "dft", "energy_above_hull_meV_per_atom": 109, "magnetic_order": "none"}, "notes_on_the_results": {"notes": ["The conductivity isn't settled, since at 300 K the calculated widths of its phonons are on average 10.7% of their frequencies, and we trust this perturbation theory only up to 8%. The fitted force constants give no imaginary phonon.", "The solution itself came to 0.94 W/(m K), as a mean over directions. That and the figures below may be far off, and count as no values. In our tests, crystals that were too anharmonic mostly came out at 0.4 to 0.9 times their measured conductivities, but CuI at 4 times. The force constants were fitted to the forces in 118 randomly displaced supercells, with Born charges found by perturbation theory with r²SCAN.", "By direction, the solution came to 1.26 W/(m K) along a, 0.79 along b and 0.75 along c.", "The heat capacity is 1.96 MJ/(m³ K). In displacements as large as classical thermal motion's, the cubic forces are 24% of the harmonic ones. The strongest bonds set that figure, which says little of a loosely held atom. Over all the modes, most of which carry little heat, the phonons' widths are on average 10.7% of their frequencies. Four-phonon collisions make 13% of the scattering of those that carry the heat.", "Half of the heat is carried by phonons below 45 cm⁻¹, and nine tenths below 215, in a spectrum that reaches 299. Half is carried by free paths of over 3.7 nm, in modes that hold 1.2% of the heat capacity. Half is carried by phonons that are faster than 2.2 km/s, and half by those that live longer than 2.0 ps. These medians follow whichever modes still carry the heat, so more scattering can raise them.", "By frequency, in steps of 50 cm⁻¹ from zero, the shares of the heat are 54, 25, 6, 4, 5 and 6%. By branch, counted from the lowest at each wavevector, the first 6 carry 11, 26, 22, 5, 4 and 2%, and the other 30 together 32%.", "These are the 8 modes with the largest shares of the heat on this mesh of 750 wavevectors, each with its number of equivalent wavevectors, its frequency, speed and lifetime, and their joint share: branch 3 at q = (0, 1/5, 0), ×2, 24 cm⁻¹, 4.5 km/s, 27 ps, 6.3%; branch 2 at q = (1/15, 1/5, 0), ×4, 22 cm⁻¹, 3.2 km/s, 14 ps, 3.2%; branch 3 at q = (1/15, 0, 0), ×2, 31 cm⁻¹, 4.9 km/s, 9.7 ps, 3.2%; branch 2 at q = (0, 1/5, 0), ×2, 12 cm⁻¹, 2.1 km/s, 57 ps, 2.9%; branch 2 at q = (0, 0, 1/5), ×2, 14 cm⁻¹, 2.2 km/s, 28 ps, 2.1%; branch 2 at q = (1/15, 1/5, 1/5), ×8, 28 cm⁻¹, 2.8 km/s, 6.6 ps, 2.1%; branch 2 at q = (0, 1/5, 1/5), ×4, 21 cm⁻¹, 2.4 km/s, 14 ps, 1.8%; branch 3 at q = (0, 1/5, 1/5), ×4, 35 cm⁻¹, 3.8 km/s, 5.1 ps, 1.8%. The modes nearest Γ also stand for the longer waves that the mesh misses, so their shares, and those of the lowest frequencies, depend on the mesh.", "It would be 11% higher without four-phonon scattering, the same with one isotope of each element, and the same by relaxation times, which treat every collision as resisting the flow. Tunnelling between modes gives 33% of it, or 0.31 W/(m K), which is left out of the shares of the heat above. Our own correction for the longest sound waves, which phono3py's mesh samples poorly, gives 8% of the conductivity. In grains of 100 nm, whose walls scatter every phonon, it is 0.85 W/(m K), or 90% as much. That includes 0.31 W/(m K) of tunnelling, which was calculated again with the walls' scattering added to the modes' widths. Of the heat in those grains, tunnelling aside, half is carried below 54 cm⁻¹ and nine tenths below 226, and the lowest three branches carry 52%. With tunnelling, the conductivity within such a grain is 1.21 W/(m K) along a, 0.64 along b and 0.70 along c. Tunnelling isn't calculated again for the mean values without four-phonon scattering and with one isotope of each element, but is held at 0.31 W/(m K).", "By the fitted force constants, the lowest optical mode at Γ is 42 cm⁻¹, moving the atoms mostly along a, with 85% of its kinetic energy on Se (85% on Se2) and 15% on Sc; and the lowest mode of the waves that double the cell, at the zone-boundary point q = (1, 0, 0) ≡ (0, 1, 0), is 18 cm⁻¹, moving the atoms mostly along a, with 74% of its kinetic energy on Se (55% on Se2 and 20% on Se1) and 16% on Sc. Under 40 cm⁻¹ the fit can be off by tens of cm⁻¹, and can hide a weak instability. A mode can be low because its atoms are heavy, so these shares needn't show which atom is held most loosely.", "At 300 K its phonons are strongly damped. Heat then also shifts their frequencies, which is left out, and can change the value by a third or more.", "A separate calculation of its harmonic spectrum, by frozen waves, found no imaginary mode at its own wavevectors."]}, "run_times": {"this_property": ["Drawing of randomly displaced supercells: 2 s on 4 vCPUs (Intel Xeon).", "r²SCAN single point, 104 runs: from 9 s (36 atoms, 12 k-points) to 69 s (60 atoms, 24 k-points) on 16 vCPUs, summing to 33 min.", "r²SCAN single point, 18 runs (36 atoms): from 28 s (2×2×2 k-mesh) to 39 s (10 k-points) on 4 vCPUs (Intel Xeon), summing to 9.7 min.", "r²SCAN DFPT permittivity and Born charges with their ground state (12 atoms, 96 k-points, 324-point k-mesh for the density and further k-points of its own for the field's response): 2.4 min on 16 vCPUs (Intel Xeon).", "phono3py and FourPhonon, phonon Boltzmann transport with three-phonon scattering and randomly sampled four-phonon processes, after a fit of force constants to given forces (12 atoms, 750 three-phonon q-points): 4.0 min on 16 vCPUs (AMD EPYC).", "Together these used 11 vCPU-hours."]}}